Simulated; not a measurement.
{"formula": "CaLa2MgNi", "space_group": "P4/mmm", "property": "relaxed structure and formation energy", "method": {"name": "r²SCAN", "program": "dft", "known_error": "On alloys and other crystals with few anions or none in our tests, it missed measured formation enthalpies by 0.05 eV per atom and volumes by 1.5% on average. Its competing phases and elements may have used any of our builds. Put on one zero, their energies agreed within 0.13 meV per atom in nine of ten, but about one magnetic run in fifty ended in another state."}, "notes": ["A learned potential took the relaxation's first steps, and DFT finished it. No distortion of lower symmetry was looked for, except any that an order of spins or orbitals brings, so the crystal may be unstable against one.", "The hull is built from a list of measured and predicted phases of these elements, in the same method. Most of those were relaxed by a learned potential and then loosely by DFT, which in a few left the potential's cell as it was.", "In our tests the cohesive energies of 22 transition metals missed by 0.4 eV per atom on average, and a compound carries its elements' errors in proportion.", "The states at the Fermi level are averaged over about 0.1 eV.", "Our list of phases has no other structure of this formula, so none was compared."], "values": {"formation_energy_eV_per_atom": -0.075, "energy_above_hull_meV_per_atom": 99, "cohesive_energy_eV_per_atom": 3.34, "band_gap_eV": 0.0, "states_at_fermi_level_per_eV_per_atom": 1.06, "unenhanced_sommerfeld_coefficient_mJ_per_K2_per_mol_of_atoms": 2.51, "density_g_per_cm3": 4.24, "volume_Å3_per_atom": 31.41, "magnetic_order": "none", "dimensions_of_bonding": 3, "is_polar": false, "nearest_neighbours_Å": {"Mg–Ni": 2.63, "La–Ni": 2.73, "Ca–La": 3.79}, "neighbours": {"Ca": "8 La at 3.79 Å and 4 Mg at 3.86 Å [cuboctahedron]", "La": "2 Ni at 2.73 Å (180° apart), 4 Ca at 3.79 Å, 4 Mg at 3.79 Å and 4 La at 3.86 Å", "Mg": "2 Ni at 2.63 Å (180° apart), 8 La at 3.79 Å and 4 Ca at 3.86 Å", "Ni": "2 Mg at 2.63 Å and 4 La at 2.73 Å"}, "lowest_mixture_of_other_formulas": [{"formula": "La12MgNi6", "space_group": "Im-3", "share_of_atoms": 0.633, "formation_energy_eV_per_atom": -0.224, "structure_is_from": "Alexandria"}, {"formula": "CaMg2", "space_group": "P6_3/mmc", "share_of_atoms": 0.25, "formation_energy_eV_per_atom": -0.131, "structure_is_from": "the Materials Project"}, {"formula": "Ca", "share_of_atoms": 0.117}], "energy_above_that_mixture_meV_per_atom": 99}, "structure": {"cell": {"a": 5.463, "c": 5.263}, "sites": [["Ca", "1a", 0, 0, 0], ["La", "2e", 0, 0.5, 0.5], ["Mg", "1c", 0.5, 0.5, 0], ["Ni", "1d", 0.5, 0.5, 0.5]], "relaxed_in": "r²SCAN", "before_relaxation": {"source": "a calculated one from the Alexandria database", "space_group": "P4/mmm", "cell": {"a": 5.488, "c": 5.237}, "sites": [["Ca", "1a", 0, 0, 0], ["La", "2e", 0, 0.5, 0.5], ["Mg", "1c", 0.5, 0.5, 0], ["Ni", "1d", 0.5, 0.5, 0.5]]}}, "notes_on_the_results": {"notes": ["The formation energy is relative to fcc Ca, double hcp La, hcp Mg and ferromagnetic fcc Ni.", "No lower state came from starting with parallel or opposed spins."]}, "run_times": {"relaxation_and_ground_state": ["The learned potential PET-OMat, first guess at the structure, which DFT may not use (5 atoms): 9 s on 4 vCPUs (AMD EPYC).", "r²SCAN single point, 11 runs: from 7 s (5 atoms, 200 k-points, light settings) to 34 s (10 atoms, 5×5×5 k-mesh, spin-polarised, light settings) on 4 vCPUs (Intel Xeon), summing to 3.0 min.", "r²SCAN relaxation (5 atoms, 250 k-points, 4 steps): 16 s on 4 vCPUs (Intel Xeon).", "r²SCAN single point with band energies (5 atoms, 288 k-points, bands at 153 k-points): 28 s on 4 vCPUs (Intel Xeon).", "Together these used 16 vCPU-minutes."]}}